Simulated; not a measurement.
{"formula": "Na2Ba2BiSb", "space_group": "P-6m2", "property": "orbital make-up of the electronic states", "method": {"name": "r²SCAN+rVV10, with Löwdin's projections of the states", "program": "our DFT code", "known_error": "In our tests on 61 crystals, our DFT code and VASP agreed within 0.05 eV on a centre and 1 point on a share nine times in ten, but another choice of orbitals often changes a share by 10 to 60% of itself, and typically moves a centre by 0.1 eV, or by 0.3 for an early metal's d and 0.7 for a metal's p."}, "notes": ["Our DFT code projects the states on free atoms' orbitals, made orthogonal by Löwdin's method, and our own script averages over energy, so counts and shares are approximate.", "A shell's centre is the mean energy of the middle 80% of its filled states, over all its element's atoms, and its marks are the means around their 10% and 90% points. Its count includes its share of the bonds, so a formally empty shell has one too.", "Energies are from the valence-band top, and states are counted down to −17 eV. A shell may have gaps between its marks, so its centre is a mean and needn't be a level. Weight in a distant band can pull a mark far out, and the centre too.", "The shares of the highest filled and the lowest empty state are means over any states that are degenerate with them. Those within 0.3 eV can differ, since a flatter band nearby can outweigh that state.", "The rest of the states lies in shells that aren't named, such as most elements' outer s, or in no orbital, as between the atoms. Most metals' empty p shells aren't projected on, so their neighbours' counts and shares take in part of that weight.", "The empty d shell of Ba is projected on for the shares, and not for the counts.", "The d shell of Ba is wide enough to take in part of the neighbours' states, so its weight in the filled states can be too high.", "These states are calculated without spin–orbit coupling, which would split Ba 5p, Bi 6p and Sb 5p, and could mix or swap the make-up of the band edges.", "The remaining notes are on the crystal's structure and ground state.", "The ground state's two gaps alone don't show whether spin–orbit coupling has inverted the bands.", "Without spin–orbit coupling, the gap in r²SCAN+rVV10 of a compound of Pb, Bi or Po can be far wider than the real one, as it is in PbTe and Bi₂Te₃.", "With spin–orbit coupling a gap in r²SCAN+rVV10 is usually too narrow, unless the bands are inverted, so it needn't be nearer the real one than the gap without."], "values": {"filled_shells": {"Ba 5p": {"electrons_per_atom": 6.0, "centre_eV": -14.08, "lower_mark_eV": -14.2, "upper_mark_eV": -14.0}, "Bi 6s": {"electrons_per_atom": 1.8, "centre_eV": -9.97, "lower_mark_eV": -10.1, "upper_mark_eV": -9.9}, "Bi 6p": {"electrons_per_atom": 4.9, "centre_eV": -1.4, "lower_mark_eV": -2.3, "upper_mark_eV": -0.9}, "Sb 5s": {"electrons_per_atom": 1.8, "centre_eV": -8.37, "lower_mark_eV": -8.5, "upper_mark_eV": -8.3}, "Sb 5p": {"electrons_per_atom": 4.9, "centre_eV": -1.51, "lower_mark_eV": -2.4, "upper_mark_eV": -0.9}}, "shares_within_0.3_eV_of_the_valence_band_top_percent": {"Bi 6p": 44, "Sb 5p": 43, "Ba 5d": 9, "the rest": 3}, "shares_within_0.3_eV_of_the_conduction_band_bottom_percent": {"Ba 5d": 83, "Bi 6p": 2, "Sb 5p": 2, "the rest": 13}, "shares_of_the_highest_filled_state_percent": {"Sb 5p": 49, "Bi 6p": 49, "the rest": 3}, "shares_of_the_lowest_empty_state_percent": {"Ba 5d": 84, "the rest": 15}}, "structure": {"cell": {"a": 5.296, "c": 8.701}, "sites": [["Na", "1a", 0, 0, 0], ["Na", "1d", "1/3", "2/3", 0.5], ["Ba", "2i", "2/3", "1/3", 0.2473], ["Bi", "1b", 0, 0, 0.5], ["Sb", "1c", "1/3", "2/3", 0]], "relaxed_in": "r²SCAN+rVV10", "starting_structure": "a calculated one from the Open Quantum Materials Database"}, "ground_state": {"method": "r²SCAN+rVV10", "program": "our DFT code", "energy_above_hull_meV_per_atom": 41, "magnetic_order": "none"}, "notes_on_the_results": {"notes": ["The highest energy at which Ba 5p holds most of the states is −13.91 eV, and the next band begins 3.75 eV above that."]}, "run_times": {"this_property": ["Our DFT code, r²SCAN+rVV10 single point with density of states, 2 runs (6 atoms, 196 k-points, 1,008-point k-mesh for the density of states): 17 to 22 s each on 16 vCPUs (Intel Xeon).", "Of these, the runs added for the analysis of the shells (methods run: r²SCAN+rVV10) used 4.5 vCPU-minutes.", "Of these, the runs added for the analysis of the band edges (methods run: r²SCAN+rVV10) used 5.9 vCPU-minutes.", "A calculation may also rest on runs that weren't added for it."]}}